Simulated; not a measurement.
{"formula": "MnFe2ZnC", "space_group": "P4/mmm", "property": "Bader charges", "method": {"name": "r²SCAN, with Bader's analysis of the density", "program": "our DFT code", "known_error": "In our tests on over 100 crystals, our DFT code's and VASP's mean charges of an element differed by 0.01 e in the median, and by about 0.3 e at most, in perchlorates, where our DFT code's match a calculation with all the electrons."}, "notes": ["Sites are numbered by element in the order of the structure's list, and are given only where an element's atoms differ by 0.05 e or more.", "A range is over the atoms of one site, which the magnetic order or its distortion makes unlike.", "A Bader charge is not an oxidation state: in a salt it's usually smaller, and in an alloy it also counts how the atoms share the space.", "Our own script averages the atoms' charges, and gives any maximum of the density on a bond between two like atoms of a non-metal or metalloid to those atoms.", "Electrons between the atoms, as in an electride, count as an atom's unless the density has a maximum there.", "The remaining notes are on the crystal's structure and ground state.", "r²SCAN puts the magnetic metals Cr, Fe and Co too low in energy beside many of their compounds, so one that has been made can seem unstable, most of all where that element is among its competing phases.", "r²SCAN can give a metal moments that are too large, or that the real one lacks, and can choose the wrong order."], "caution": "The crystal's structure or ground state is in some doubt; see the notes after the results.", "values": {"mean_charges_e": {"Mn": 0.75, "Fe": 0.47, "Zn": -0.12, "C": -1.57}, "charges_of_unlike_sites_e": {"C": {"from": -1.6, "to": -1.54}}, "mean_basin_volumes_Å3": {"Mn": 11.0, "Fe": 11.5, "Zn": 14.4, "C": 9.5}}, "structure": {"cell": {"a": 3.806, "c": 3.993}, "sites": [["Mn", "1a", 0, 0, 0], ["Fe", "2e", 0, 0.5, 0.5], ["Zn", "1c", 0.5, 0.5, 0], ["C", "1b", 0, 0, 0.5]], "relaxed_in": "r²SCAN", "starting_structure": "a calculated one from the Alexandria database"}, "ground_state": {"method": "r²SCAN", "program": "our DFT code", "energy_above_hull_meV_per_atom": 89, "magnetic_order": "antiferromagnetic"}, "notes_on_the_results": {"notes": ["The remaining notes are on the crystal's structure and ground state.", "In its magnetic order, a distortion strains the crystal by up to 0.8% and shifts atoms by up to 0.06 Å, which is averaged out in the structure that is given."]}, "run_times": {"this_property": ["Our DFT code, r²SCAN single point with Bader charges (20 atoms, 500 k-points, spin-polarised): 2.7 min on 16 vCPUs (AMD EPYC)."]}}